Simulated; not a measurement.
{"formula": "Lu2Ti4O11", "space_group": "C2/c", "property": "point defect", "of": {"defect": "Nb on Ti's site", "site": ["Ti", "8f", 0.0319, 0.4815, 0.4031]}, "method": {"name": "DD-RSH-CAM supercell at one k-point, with the atoms held where r²SCAN left them after a search in PBEsol, and corrected for its size", "program": "VASP 6.6.1, with our DFT code for the band gap and the permittivities, and pydefect 0.10.1 for the correction", "known_error": "Seventeen donors' levels were 0.19 eV from measured ones on average, but the six deeper than 0.1 eV were 0.4 off and the worst 1.7."}, "notes": ["Charges from +1 to −1 were calculated, in a supercell of 102 atoms whose images lie 10.0 Å apart. There, at one mean-value k-point, away from Γ, VASP relaxed twelve defect structures with PBEsol, and then, with r²SCAN, the best at each charge that the defect held. A relaxation stops, often at its first step in the second functional, once it is predicted to gain under 4 meV more in the first or 8 meV in the second, and that gain is counted. One that runs out of steps may have up to 50 meV left. The size correction (after Kumagai and Oba) uses a static permittivity of 18 to 47 by axis. Of two sites it is on the one that is lowest at a charge of +1, by 0.18 eV in PBEsol. Its other charges were started only there, and on another site its levels may differ.", "VASP then ran DD-RSH-CAM on four of the defect's structures and on the perfect cell, with the atoms held. Those are the states that were stable in r²SCAN or might become so, with any other spin that lay lowest in PBEsol but that neither of the two could hold, and the hybrid hasn't tested any other charge. The valence-band top is the perfect cell's highest level, moved by r²SCAN's step from its k-point to the true top, and the gap of 6.0 eV is DD-RSH-CAM's by our DFT code. DD-RSH-CAM's share of exact exchange falls from 100% at short range to 20% at long range, which is the inverse of the crystal's electronic permittivity, and is half way between at 0.3 Å. Where a band edge is made of d levels whose shell isn't full, DD-RSH-CAM's gap can be far too wide: by 1 to 3 eV in the monoxides from MnO to NiO (Liu et al., 2020, J. Phys.: Condens. Matter 32, 015502). In our tests it is 0.7 eV too wide in TiO₂, whose shell is empty, and in LiCoO₂, whose cobalt has no moment, it is 6.5 eV where HSE06 gives 4.2.", "Where Nb has a partly filled d or f shell, its levels are less sure, since its structures and spins come from semilocal functionals, and a hybrid too can misplace such a shell.", "Each charge's spin was chosen at a k-point that splits degenerate levels, and in PBEsol unless another came close there, so a higher one may be the true one. Only the nearest neighbours are listed, so longer bonds may be left out.", "The remaining notes are on the crystal's structure and ground state.", "In a wide-gap oxide of Ti, V, Nb, Ta, Mo or W, the gap in r²SCAN is typically 0 to 15% below the measured edge of absorption, by our tests."], "caution": "Some of these results are doubtful; see the notes after them.", "values": {"host_band_gap_eV": 6.01, "stable_charges": [1, 0, -1], "transition_levels": [{"charges": "+1/0", "above_valence_band_eV": 4.67, "below_conduction_band_eV": 1.34}, {"charges": "0/-1", "above_valence_band_eV": 5.56, "below_conduction_band_eV": 0.45}]}, "structure": {"cell": {"a": 13.235, "b": 4.991, "c": 12.79, "beta": 111.08}, "sites": [["Lu", "8f", 0.1883, -0.0021, 0.1156], ["Ti", "8f", 0.0319, 0.4815, 0.4031], ["Ti", "8f", 0.1118, 0.0161, 0.8236], ["O", "4e", 0, 0.6819, 0.25], ["O", "8f", 0.0427, 0.1607, 0.1681], ["O", "8f", 0.0763, 0.3504, 0.5551], ["O", "8f", 0.1275, 0.2024, 0.9545], ["O", "8f", 0.1641, 0.3103, 0.39], ["O", "8f", 0.2202, 0.1539, 0.7885]], "relaxed_in": "r²SCAN", "starting_structure": "a guess, made by putting other elements into another crystal's structure, and relaxing or resizing it with learned potentials"}, "ground_state": {"method": "r²SCAN", "program": "our DFT code", "energy_above_hull_meV_per_atom": 5, "magnetic_order": "none"}, "notes_on_the_results": {"notes": ["As the Fermi level rises through the gap, the defect's charge goes from +1 to 0, then −1. (+1/0) lies 4.67 eV above the valence-band top and 1.34 eV below the conduction-band bottom. (0/−1) lies 5.56 eV above the valence-band top and 0.45 eV below the conduction-band bottom.", "Counting from the valence-band top, the study from r²SCAN's energies, in HSE06's gap of 4.8 eV, has (+1/0) at 3.98 eV; (0/−1) unsettled at 4.45 eV. That puts (+1/0) 0.83 eV below HSE06's conduction-band bottom. That study's energy at a charge of 0 isn't plain r²SCAN's, whose self-interaction tends to spread a carrier. The trapped electron's energy is taken from its orbital, as calculated in the same structure without that carrier.", "At a charge of +1, it has 6 O at 1.94 to 2.08 Å, where Ti had 6 O at 1.89 to 2.10 Å. At a charge of 0, with one unpaired electron and 74% of the atoms' spin on one Ti, it has 6 O at 1.95 to 2.20 Å, where Ti had 6 O at 1.89 to 2.10 Å. At a charge of −1, it has 6 O at 1.95 to 2.16 Å, where Ti had 6 O at 1.89 to 2.10 Å.", "At a charge of −1, DD-RSH-CAM leaves a force of 1.3 eV/Å, net of any in the perfect cell, on an atom, so that state might gain up to some tenths of an eV by relaxing. With self-interaction taken out, the study in r²SCAN traps an electron 0.83 eV from the conduction-band bottom, at a charge of 0. Methods can differ by half an eV or more on such a carrier, even on one structure.", "In the study in r²SCAN, the last electron at a charge of −1 is bound hardly more deeply, if at all, than one that traps itself in the perfect crystal, which gains 0.57 eV with its self-interaction avoided. So it may belong or pass to the host, and that charge may not be stable."]}, "run_times": {"this_property": ["Our DFT code, r²SCAN DFPT permittivity and Born charges with their ground state (34 atoms, 30 k-points, further k-points of its own for the field's response): 49 s on 16 vCPUs (Intel Xeon).", "Our DFT code, RPA@r²SCAN dielectric matrix at one q-point with its ground state (34 atoms, 3 k-points, 1,644 empty bands, 150 eV screening cutoff): 51 s on 16 vCPUs (AMD EPYC).", "Our DFT code, DD-RSH-CAM single point (34 atoms, 25 k-points): 3.8 min on 16 vCPUs (Intel Xeon).", "Our DFT code, DD-RSH-CAM's screened stand-in single point with band energies (34 atoms, 25 k-points, bands at 5 k-points): 4.0 min on 16 vCPUs (AMD EPYC).", "Our DFT code, r²SCAN single point (34 atoms, 30 k-points): 36 s on 4 vCPUs (Intel Xeon).", "Our DFT code, HSE06 single point with band energies (34 atoms, 25 k-points, bands at 5 k-points): 3.6 min on 16 vCPUs (AMD EPYC).", "Our DFT code, r²SCAN single point with band energies (34 atoms, 54 k-points, bands at 4 k-points): 7 s on 16 vCPUs (AMD EPYC).", "Our DFT code, r²SCAN DFPT Γ-point phonons, permittivity and Born charges with their ground state (34 atoms, 30 k-points, further k-points of its own for the field's response): 2.1 min on 16 vCPUs (AMD EPYC).", "pydefect, finite-size charge corrections, 21 runs: 2 to 4 s each on 4 vCPUs, summing to 53 s.", "Its runs, timed or not, include those on the perfect crystal, and the semilocal search for the defect's structures."]}}